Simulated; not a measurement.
{"formula": "V3TeI4Br3", "space_group": "P1", "property": "magnetic ground state among collinear orders", "method": {"name": "r²SCAN+U+rVV10 (U = 1 eV on V)", "program": "dft", "known_error": "On oxides and halides with a U in our tests, it told rightly whether a magnet has a net moment or is an antiferromagnet in 158 of 184, missed measured ordered moments by 0.3 μB on average, and gave an order to 10 of 11 that really have none. Its competing phases and elements may have used any of our builds. Put on one zero, their energies agreed within 0.13 meV per atom in nine of ten, but about one magnetic run in fifty ended in another state."}, "notes": ["The moments are spins alone, and a site's is that within a sphere whose radius is about 0.4 of its atom's shortest bond.", "A label such as V1 counts that element's sites, in the structure's order.", "The values with spin–orbit coupling rest on a further run, with no atom moved and the spins started along c. All the others leave it out.", "In our tests on five chlorides and bromides, the gap in r²SCAN with a U was up to 1.5 eV too narrow.", "With spin–orbit coupling a gap in r²SCAN+U+rVV10 is usually too narrow, so it needn't be nearer the real one than the gap without.", "With a U, an order of the d orbitals can distort a crystal far more than it really does."], "caution": "Some of these results are doubtful; see the notes after them.", "values": {"magnetic_order": "ferromagnetic", "kind_of_order_is_decided_in_this_method": true, "net_moment_μB_per_formula_unit": 6.0, "magnetisation_T": 0.21, "site_moments_μB": {"V1": 1.91, "V2": 2.09, "V3": 1.96, "Te": -0.17, "I1": -0.04, "I2": -0.08, "I3": -0.09, "I4": -0.1, "Br2": -0.04, "Br1": -0.05, "Br3": -0.05}, "with_spin_orbit": {"sizes_of_spin_moments_μB": {"V": {"from": 1.92, "to": 2.1}, "Te": 0.17}, "net_spin_moment_μB_per_formula_unit": 6.04}, "without_it_on_the_same_k_points": {"sizes_of_spin_moments_μB": {"V": {"from": 1.91, "to": 2.09}, "Te": 0.17}, "net_spin_moment_μB_per_formula_unit": 6.0}, "list_of_orders": [{"order": "parallel spins", "energy_meV_per_magnetic_atom": 0}, {"order": "spins opposed in none of the V1–V2 pairs at 3.49 Å, none of the V1–V3 pairs at 4.06 Å, none of the V2–V3 pairs at 4.10 Å and all of the V1–V1 pairs at 6.51 Å", "energy_meV_per_magnetic_atom": 2.1}, {"order": "spins opposed in none of the V1–V2 pairs at 3.49 Å, none of the V1–V3 pairs at 4.06 Å, all of the V2–V3 pairs at 4.10 Å and none of the V1–V1 pairs at 6.51 Å", "energy_meV_per_magnetic_atom": 5.9}, {"order": "spins opposed in all of the V1–V2 pairs at 3.49 Å, none of the V1–V3 pairs at 4.06 Å, none of the V2–V3 pairs at 4.10 Å and none of the V1–V1 pairs at 6.51 Å", "energy_meV_per_magnetic_atom": 26}]}, "structure": {"cell": {"a": 6.509, "b": 7.669, "c": 7.81, "alpha": 60.71, "beta": 89.13, "gamma": 89.26}, "sites": [["V", "1a", 0, 0, 0], ["V", "1a", 0.0009, 0.5439, 0.002], ["V", "1a", 0.9942, 0.5251, 0.4858], ["Te", "1a", 0.7326, 0.6801, 0.1721], ["I", "1a", 0.2481, 0.3513, 0.831], ["I", "1a", 0.7605, 0.6908, 0.6619], ["I", "1a", 0.7652, 0.183, 0.6665], ["I", "1a", 0.7646, 0.1903, 0.1548], ["Br", "1a", 0.2129, 0.8434, 0.3134], ["Br", "1a", 0.2186, 0.3747, 0.3213], ["Br", "1a", 0.2322, 0.8477, 0.8431]], "relaxed_in": "r²SCAN+U+rVV10 (U = 1 eV on V)", "starting_structure": "a calculated one, made by putting other elements into a structure from the Materials Project or the Crystallography Open Database and relaxing it with the learned potential PET-OMat"}, "ground_state": {"method": "r²SCAN+U+rVV10", "program": "dft", "energy_above_hull_meV_per_atom": 141}, "notes_on_the_results": {"notes": ["By their coarse meshes of k-points, the list's energies can be several meV off.", "The crystal's relaxation began in space group P3m1 with 11 atoms in the primitive cell, and didn't keep that symmetry.", "This is the lowest state found from 33 collinear starts. The list's distances and energies, per V, are from rougher runs with fewer k-points, on the structure relaxed from parallel spins. With the full k-points, and relaxed only where that promised a gain, the best other state lies 2.1 meV per V higher. The list leaves out further states, from +7.3 up.", "The electrons with a U may settle in several states, and this is the lowest that a search found in this cell. The orbitals with a U have less symmetry than the starting structure, and the atoms were free to follow."]}}